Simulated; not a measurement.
{"material": "amorphous Ge₀.₇B₀.₃O₁.₁₃N₀.₄₈ on 4H-SiC", "family": "amorphous insulators on GaN and silicon carbide", "design": {"channel": "4H-SiC", "host": "Ge", "guest": "B", "share": 0.3, "nitrogen": 0.3}, "what": "one cell of amorphous Ge₀.₇B₀.₃O₁.₁₃N₀.₄₈", "formula": "B14Ge33N22O54", "method": "Quenched from the melt with the learned potential PET-MAD, which also gave the vibrations, and relaxed with its cell in r²SCAN (our DFT code). The gap with vibrations is from one snapshot, so its difference from the gap at rest is noisy. A gap is at Γ. It passes over one filled level for every 20 anions, and up to as many empty ones that are spread over fewer than ten atoms. The optical permittivity is from r²SCAN in VASP.", "check_against_measurements": {"summary": "Barriers for holes were compared with 18 photoemission values from three groups, mostly of simple oxides on GaN. A change of insulator within one group's values was 0.63 eV off, against 1.03 eV for predicting no change, but among the metal oxides alone it was hardly better than predicting no change. Barriers for electrons failed the same check (1.6 eV off, no better than no change), and oxynitrides, the interface's own dipole and the other properties are unchecked.", "properties": {"barrier for holes": {"bar": "missed, with an error in a change of 0.63 eV, where 0.5 was allowed and predicting no change gives 1.03", "least_change_taken_as_resolved": "0.65 eV"}}, "failed": {"barrier for electrons": "an error in a change of 1.63 eV, against a bar of 0.50 and 1.60 for predicting no change"}}, "known_limit": "Against 12 measured cases on GaN and SiC, ten of this method's conduction edges were within about 0.8 eV, as often high as low. MgO's was about 3 eV too low, and that of an oxide of Al and Ti 1.5 eV too high. So a change in the barrier for electrons between insulators was no better than predicting none.", "caveats": ["By our own rule, a cell is partly crystallised if its cations' strongest Bragg peak is over half a perfect crystal's. Glassy ones have 0.15 to 0.4 of it, and some lie between.", "The hybrid's gaps of these glasses can miss those of real films by about 2 eV either way. Silica's is 9.9 eV against a measured 8.9 (Afanas'ev and Stesmans, 2000), and MgO's barriers on GaN are 2.3 eV for holes and 0.1 for electrons, against a measured 1.2 and 2.8 (Supardan and colleagues, 2019)."], "quench_ps": 15.0, "partly_crystallised": false, "density_g_cm3": 3.692, "optical_permittivity_zz": 3.141, "gap_ev": {"r2scan": 2.85, "hse06": 3.919, "dielectric_dependent_pbe0": 5.327, "dielectric_dependent_pbe0_with_vibrations": 5.134}, "cations": {"B": {"anions_around": 3.071, "median_bond_angstrom": 1.379}, "Ge": {"anions_around": 4.03, "median_bond_angstrom": 1.791}}, "largest_force_left_ev_angstrom": 0.058, "structure_from_learned_potential": {"lattice_angstrom": [[11.877, 0.0, 0.0], [0.0, 11.877, 0.0], [0.0, 0.0, 11.877]], "sites_fractional": [["O", 0.3553, 0.4276, 0.9754], ["O", 0.6492, 0.4557, 0.2583], ["N", 0.5217, 0.3366, 0.3791], ["O", 0.4067, 0.5446, 0.7545], ["B", 0.502, 0.4123, 0.4713], ["N", 0.3416, 0.8165, 0.8761], ["Ge", 0.4431, 0.4104, 0.7037], ["O", 0.4242, 0.2289, 0.052], ["B", 0.6752, 0.4001, 0.914], ["O", 0.242, 0.4064, 0.4427], ["O", 0.9809, 0.2453, 0.209], ["O", 0.8965, 0.8135, 0.091], ["Ge", 0.5117, 0.9992, 0.4806], ["N", 0.9799, 0.8114, 0.6748], ["Ge", 0.7207, 0.167, 0.8605], ["N", 0.4142, 0.3829, 0.5573], ["Ge", 0.68, 0.5002, 0.7241], ["B", 0.3135, 0.3525, 0.8982], ["B", 0.43, 0.758, 0.9368], ["B", 0.2932, 0.6557, 0.5795], ["Ge", 0.419, 0.9411, 0.8257], ["O", 0.9906, 0.2614, 0.9727], ["Ge", 0.476, 0.6719, 0.7199], ["Ge", 0.8577, 0.3211, 0.0013], ["O", 0.5968, 0.3806, 0.9944], ["Ge", 0.0128, 0.1866, 0.545], ["Ge", 0.7165, 0.9755, 0.6672], ["O", 0.8838, 0.4646, 0.0135], ["B", 0.0966, 0.5901, 0.5236], ["O", 0.0987, 0.5975, 0.4084], ["N", 0.5909, 0.0602, 0.0995], ["Ge", 0.3206, 0.8895, 0.3423], ["O", 0.8076, 0.8391, 0.313], ["N", 0.1699, 0.1159, 0.0488], ["O", 0.5885, 0.3813, 0.7138], ["O", 0.1564, 0.9799, 0.8559], ["Ge", 0.0535, 0.9157, 0.3278], ["B", 0.8358, 0.8333, 0.9972], ["O", 0.3298, 0.5641, 0.5208], ["N", 0.3812, 0.9125, 0.4823], ["O", 0.7226, 0.8111, 0.9893], ["O", 0.3577, 0.3299, 0.7955], ["Ge", 0.3036, 0.7664, 0.1244], ["Ge", 0.5239, 0.0273, 0.2344], ["N", 0.3762, 0.0537, 0.9196], ["O", 0.7519, 0.5893, 0.4355], ["O", 0.787, 0.0912, 0.2402], ["N", 0.1144, 0.7487, 0.8365], ["O", 0.5605, 0.9501, 0.8746], ["O", 0.6194, 0.774, 0.4847], ["N", 0.5971, 0.9613, 0.3516], ["B", 0.0701, 0.3098, 0.2459], ["Ge", 0.1633, 0.023, 0.6979], ["O", 0.8062, 0.4837, 0.652], ["O", 0.4129, 0.9427, 0.6806], ["O", 0.4649, 0.4118, 0.1956], ["O", 0.4872, 0.1485, 0.4704], ["O", 0.2208, 0.282, 0.9286], ["N", 0.1976, 0.8717, 0.0709], ["Ge", 0.1976, 0.8445, 0.9191], ["N", 0.8511, 0.5988, 0.2138], ["Ge", 0.64, 0.8237, 0.8681], ["Ge", 0.9617, 0.775, 0.8232], ["Ge", 0.7226, 0.5811, 0.2867], ["O", 0.5748, 0.1743, 0.8746], ["Ge", 0.6326, 0.628, 0.5112], ["O", 0.9463, 0.1319, 0.422], ["B", 0.1606, 0.3277, 0.4406], ["O", 0.774, 0.2715, 0.1136], ["O", 0.0823, 0.3317, 0.3557], ["N", 0.3702, 0.7402, 0.626], ["O", 0.595, 0.0101, 0.6], ["N", 0.0295, 0.0593, 0.631], ["N", 0.2184, 0.8952, 0.6356], ["O", 0.9006, 0.6458, 0.8631], ["Ge", 0.465, 0.3696, 0.0569], ["O", 0.8136, 0.9575, 0.5583], ["Ge", 0.8775, 0.7425, 0.2201], ["Ge", 0.9269, 0.1226, 0.2749], ["Ge", 0.1506, 0.0, 0.1473], ["Ge", 0.4977, 0.1183, 0.9865], ["O", 0.0314, 0.7734, 0.2688], ["N", 0.6152, 0.624, 0.6626], ["O", 0.0002, 0.4406, 0.7949], ["B", 0.3232, 0.4504, 0.5108], ["Ge", 0.731, 0.1279, 0.1082], ["O", 0.1159, 0.5787, 0.179], ["B", 0.4963, 0.2154, 0.3775], ["O", 0.4046, 0.9346, 0.2222], ["N", 0.7621, 0.314, 0.8797], ["B", 0.3458, 0.8695, 0.6093], ["O", 0.0261, 0.5109, 0.5676], ["O", 0.7639, 0.0951, 0.7411], ["O", 0.1019, 0.5335, 0.982], ["B", 0.153, 0.5888, 0.0695], ["Ge", 0.2376, 0.1123, 0.9042], ["O", 0.1454, 0.3412, 0.1634], ["Ge", 0.9426, 0.4317, 0.6597], ["O", 0.4865, 0.1662, 0.2728], ["N", 0.2826, 0.7433, 0.2781], ["Ge", 0.1446, 0.6694, 0.2909], ["O", 0.4354, 0.7539, 0.0523], ["O", 0.6252, 0.7003, 0.2689], ["O", 0.935, 0.2921, 0.6121], ["O", 0.2451, 0.6524, 0.0454], ["Ge", 0.9719, 0.5261, 0.9133], ["O", 0.6869, 0.5069, 0.871], ["O", 0.0172, 0.8796, 0.4621], ["O", 0.541, 0.5206, 0.4598], ["Ge", 0.6629, 0.8207, 0.3488], ["N", 0.0019, 0.0045, 0.2125], ["N", 0.1951, 0.9706, 0.301], ["Ge", 0.1185, 0.259, 0.0436], ["B", 0.5498, 0.4028, 0.2757], ["O", 0.785, 0.0907, 0.9742], ["O", 0.147, 0.2475, 0.5219], ["O", 0.2226, 0.1448, 0.7548], ["Ge", 0.9539, 0.9313, 0.5847], ["O", 0.8949, 0.8756, 0.9053], ["N", 0.5236, 0.7238, 0.8611], ["N", 0.1724, 0.6615, 0.5908], ["O", 0.7187, 0.8481, 0.7446], ["Ge", 0.1326, 0.7763, 0.6796]]}, "structure_after_r2scan": {"lattice_angstrom": [[12.052, -0.177, -0.012], [-0.177, 11.835, -0.005], [-0.012, -0.005, 11.734]], "sites_fractional": [["O", 0.3629, 0.433, 0.9839], ["O", 0.6594, 0.4414, 0.2651], ["N", 0.5265, 0.3271, 0.3863], ["O", 0.4115, 0.5428, 0.7594], ["B", 0.499, 0.4055, 0.4737], ["N", 0.344, 0.8191, 0.8766], ["Ge", 0.4467, 0.4089, 0.7067], ["O", 0.4273, 0.2346, 0.0548], ["B", 0.6791, 0.4019, 0.9176], ["O", 0.2401, 0.4117, 0.4477], ["O", 0.984, 0.244, 0.2069], ["O", 0.8981, 0.8116, 0.0899], ["Ge", 0.5169, 0.9874, 0.48], ["N", 0.9774, 0.8096, 0.6725], ["Ge", 0.716, 0.1707, 0.8556], ["N", 0.4106, 0.3786, 0.5599], ["Ge", 0.6797, 0.504, 0.725], ["B", 0.3208, 0.3563, 0.9056], ["B", 0.4297, 0.7612, 0.9379], ["B", 0.2909, 0.658, 0.5844], ["Ge", 0.4195, 0.9463, 0.825], ["O", 0.9925, 0.261, 0.9687], ["Ge", 0.4754, 0.6734, 0.7196], ["Ge", 0.8625, 0.3202, 0.9989], ["O", 0.6048, 0.3794, 0.0022], ["Ge", 0.0081, 0.1878, 0.5461], ["Ge", 0.7168, 0.9715, 0.6676], ["O", 0.8909, 0.464, 0.0157], ["B", 0.0945, 0.5897, 0.5193], ["O", 0.0971, 0.5932, 0.4027], ["N", 0.5881, 0.0653, 0.0997], ["Ge", 0.3162, 0.8909, 0.3428], ["O", 0.8049, 0.8365, 0.3105], ["N", 0.1701, 0.1195, 0.0463], ["O", 0.5901, 0.3825, 0.7114], ["O", 0.1637, 0.9797, 0.8528], ["Ge", 0.0542, 0.9173, 0.3278], ["B", 0.8363, 0.8361, 0.9978], ["O", 0.333, 0.5623, 0.5394], ["N", 0.3808, 0.9123, 0.4811], ["O", 0.7224, 0.8217, 0.9948], ["O", 0.3693, 0.3275, 0.8062], ["Ge", 0.3034, 0.7736, 0.1245], ["Ge", 0.522, 0.0226, 0.2331], ["N", 0.3773, 0.0578, 0.9206], ["O", 0.7477, 0.585, 0.4387], ["O", 0.7905, 0.0824, 0.2343], ["N", 0.1123, 0.7512, 0.8335], ["O", 0.5612, 0.9543, 0.8695], ["O", 0.6114, 0.766, 0.475], ["N", 0.5949, 0.9507, 0.3458], ["B", 0.0707, 0.3127, 0.2452], ["Ge", 0.1649, 0.0259, 0.6948], ["O", 0.8036, 0.4867, 0.6521], ["O", 0.397, 0.9595, 0.681], ["O", 0.4729, 0.4124, 0.2042], ["O", 0.5137, 0.1389, 0.4812], ["O", 0.2241, 0.2891, 0.9301], ["N", 0.2005, 0.8766, 0.0696], ["Ge", 0.2008, 0.8435, 0.917], ["N", 0.8541, 0.5954, 0.2165], ["Ge", 0.6392, 0.8287, 0.8722], ["Ge", 0.962, 0.7767, 0.8236], ["Ge", 0.7265, 0.5734, 0.287], ["O", 0.573, 0.1796, 0.8724], ["Ge", 0.6271, 0.6228, 0.5081], ["O", 0.9439, 0.1299, 0.4211], ["B", 0.1573, 0.3329, 0.4436], ["O", 0.7818, 0.2672, 0.1133], ["O", 0.0816, 0.3357, 0.3564], ["N", 0.3659, 0.745, 0.632], ["O", 0.5896, 0.9635, 0.6042], ["N", 0.0299, 0.06, 0.6313], ["N", 0.213, 0.8976, 0.6266], ["O", 0.9017, 0.6459, 0.8655], ["Ge", 0.4725, 0.3757, 0.0623], ["O", 0.814, 0.9589, 0.5592], ["Ge", 0.8774, 0.7406, 0.2204], ["Ge", 0.9279, 0.1203, 0.2717], ["Ge", 0.1515, 0.0023, 0.1458], ["Ge", 0.4972, 0.1256, 0.9873], ["O", 0.03, 0.7739, 0.2679], ["N", 0.6129, 0.6249, 0.6617], ["O", 0.9959, 0.4404, 0.7913], ["B", 0.3225, 0.4501, 0.5187], ["Ge", 0.7314, 0.1249, 0.1049], ["O", 0.1103, 0.5824, 0.1704], ["B", 0.5043, 0.2052, 0.3863], ["O", 0.3997, 0.9324, 0.2192], ["N", 0.763, 0.3169, 0.8797], ["B", 0.3403, 0.8757, 0.6086], ["O", 0.0206, 0.5136, 0.5649], ["O", 0.7518, 0.1025, 0.7305], ["O", 0.1057, 0.5351, 0.9722], ["B", 0.1527, 0.5928, 0.0622], ["Ge", 0.2412, 0.1151, 0.9036], ["O", 0.1451, 0.3457, 0.162], ["Ge", 0.9359, 0.4325, 0.656], ["O", 0.4782, 0.1546, 0.2834], ["N", 0.2769, 0.7451, 0.278], ["Ge", 0.1397, 0.6706, 0.286], ["O", 0.4342, 0.7575, 0.055], ["O", 0.6289, 0.688, 0.2599], ["O", 0.9271, 0.2924, 0.6071], ["O", 0.2431, 0.6604, 0.0403], ["Ge", 0.9738, 0.5271, 0.9103], ["O", 0.6878, 0.5092, 0.8736], ["O", 0.01, 0.8787, 0.4601], ["O", 0.5329, 0.5167, 0.4552], ["Ge", 0.661, 0.8121, 0.3401], ["N", 0.0058, 0.0054, 0.2117], ["N", 0.195, 0.9727, 0.3022], ["Ge", 0.1193, 0.2618, 0.0408], ["B", 0.5568, 0.3956, 0.2833], ["O", 0.7779, 0.0888, 0.9667], ["O", 0.1408, 0.2529, 0.5261], ["O", 0.2232, 0.1502, 0.7535], ["Ge", 0.9518, 0.9313, 0.5849], ["O", 0.8957, 0.8771, 0.9043], ["N", 0.5221, 0.7282, 0.8626], ["N", 0.171, 0.6633, 0.5854], ["O", 0.7248, 0.8492, 0.7526], ["Ge", 0.1282, 0.7772, 0.6744]]}, "run_times": ["r²SCAN and HSE06 on the channel's crystal in our DFT code (8 atoms): 8 s on 16 vCPUs (Intel Xeon).", "melt, quench and vibrations of the glass with PET-MAD, 6 runs (123 atoms): 2,557 to 3,940 s each on 4 vCPUs (AMD EPYC).", "r²SCAN relaxation of the glass in our DFT code, 6 runs (123 atoms): 211 to 598 s each on 16 vCPUs (Intel Xeon).", "levels of the glass in our DFT code, once with HSE06 and twice with dielectric-dependent PBE0, 6 runs (123 atoms): 546 to 910 s each on 16 vCPUs (Intel Xeon).", "melt and quench of the insulator on the channel with PET-MAD, 10 runs (301 atoms): 1,029 to 2,739 s each on 16 vCPUs (AMD EPYC, Intel Xeon).", "r²SCAN relaxation of the stack in our DFT code, 10 runs (397 atoms): 210 to 754 s each on 16 vCPUs (Intel Xeon)."]}